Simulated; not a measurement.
{"formula": "PHS2", "space_group": "Pna2_1", "property": "band gap", "method": {"name": "HSE06, without phonons or spin–orbit coupling, but for the values that name the coupling", "program": "dft", "known_error": "In our tests on 150 semiconductors to which it gave 1 to 4 eV, HSE06 missed the measured gap by 0.3 eV on average, and was up to about 1 eV too narrow in ionic ones."}, "notes": ["HSE06's band edges were sought on its k-mesh, at points where the ground state's bands lie at or near their edges, and where its own levels pointed to a narrower gap. So a place that symmetry doesn't fix is usually taken from those bands, and is only rough.", "Coordinates of k are in the reciprocal axes of the conventional cell."], "caution": "The crystal's structure or ground state is in some doubt; see the notes after the results.", "values": {"band_gap_eV": 3.48, "gap_type": "indirect", "valence_top_at": "zone-boundary point k = (0.5, 0, 0)", "conduction_bottom_at": "Γ", "least_direct_gap_eV": 3.6, "least_direct_gap_at": "near k = (0.29, 0.11, 0)", "band_gap_with_spin_orbit_eV": 3.46}, "structure": {"cell": {"a": 8.565, "b": 8.41, "c": 4.336}, "sites": [["P", "4a", 0.0914, 0.126, 0], ["H", "4a", 0.121, 0.419, 0.1412], ["S", "4a", 0.0139, 0.3216, 0.2725], ["S", "4a", 0.1324, 0.9351, 0.3114]], "relaxed_in": "r²SCAN+rVV10", "starting_structure": "a calculated one from the Alexandria database"}, "ground_state": {"method": "r²SCAN+rVV10", "program": "dft", "energy_above_hull_meV_per_atom": 27, "band_gap_eV": 2.73, "magnetic_order": "none"}, "notes_on_the_results": {"notes": ["The gap with spin–orbit coupling is HSE06's, less the 0.02 eV that the coupling takes from the gap in r²SCAN on this structure.", "The remaining notes are on the crystal's structure and ground state.", "The crystal's relaxation moved far from the starting structure."]}, "run_times": {"this_property": ["HSE06 single point with band energies (16 atoms, 32 k-points, bands at 2 k-points): 24 s on 16 vCPUs (Intel Xeon).", "r²SCAN single point, 2 runs (16 atoms): 6 s (32 k-points) and 24 s (108 k-points) on 4 vCPUs.", "r²SCAN single point with band energies (16 atoms, 32 k-points, bands at 53 k-points): 5 s on 16 vCPUs (AMD EPYC).", "r²SCAN single point with band energies, 3 runs (16 atoms, 32 k-points): from 14 s (bands at 5 k-points) to 23 s (bands at 22 k-points) on 4 vCPUs (Intel Xeon), summing to 59 s.", "r²SCAN+SOC single point with band energies (16 atoms, 32 k-points, with a search for the band edges over many further k-points): 52 s on 16 vCPUs (Intel Xeon).", "Together these used 28 vCPU-minutes.", "Of these, the runs added for a study of the band edges with spin–orbit coupling (methods run: r²SCAN, r²SCAN+SOC) used 21 vCPU-minutes.", "A calculation may also rest on runs that weren't added for it."]}}